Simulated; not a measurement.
{"film": "amorphous In–Ga–Zn oxide (In:Ga:Zn = 1:4:1)", "defect": "one added H", "method": "Plane-wave PAW DFT in VASP 6.6.1, with the potentials In_d, Ga_d_GW, Zn, O and H, at 450 eV, in a periodic amorphous cell of about 72 metal atoms, made self-consistent at the one k-point (¼, ¼, ¼). Each run begins with a rough one in PBEsol, which in a charged cell gives a BRMIX warning, as it starts from neutral atoms. Every run is a single point at a structure that r²SCAN relaxed in our DFT code, in a cell that a learned potential had quenched. A defect's structure is a minimum from a search about one site. It needn't be the lowest there, nor its charge the stable one. The cell has one defect for about 100 O, and a uniform background cancels any charge. Its O are matched to the perfect film's by the least movement, which also names any vacant site, and a distance from the defect is from the nearest of that site and its H. The O K edge is the absorption of X-rays by one O's 1s electron, in the dipole approximation, as the mean of three polarisations. The cell is made self-consistent, without spin, with a whole 1s electron or half of one taken from that O and from the cell, in the meta-GGA r²SCAN or LAK. With that density held, the empty levels are found at four special k-points. A line's energy is its level, plus the cost in total energy of the whole hole in the same functional, plus one constant for each method, which puts crystalline ZnO's highest peak at 537.6 eV, the median of seven published spectra, which span 1.1 eV. Lines are Gaussians, 1 eV wide at half height, and there are no vibrations or excitations of a second electron. Everything is for 528 to 548 eV. The edge is where the cross-section first reaches 0.25 Mb, the mean energy is weighted by it, and a peak is a maximum that stands out by 3% of the highest. An initial-state shift is the depth of r²SCAN's 1s level with no hole, less the mean in the perfect cell. For that, the levels of the half of the atoms that lie furthest from the defect are aligned with the perfect cell's. The O is the hydroxyl's, or at a vacancy the one within 4 Å whose level the vacancy changes most, up or down. It's compared with the O at the same site of the perfect film. A film's spectrum would be the mean over all its O. The initial-state shifts aren't corrected for the charged defect's periodic images or background. In, Ga and Zn count as bonded to O within 2.65, 2.35 and 2.5 Å, and to H within 2.45, 2.2 and 2.25, and H to O within 1.3.", "film's_making": "The film is modelled by 8 cubic, periodic and stoichiometric cells of 174 atoms, with no surface and no hydrogen of their own. A learned potential cooled each from a melt, at 10 K/ps from 1,900 to 700 K, at no pressure. r²SCAN relaxed the cells to zero pressure, though a cube keeps a shear stress of about 1 GPa, and aged them: it put a vacancy (neutral, and +2) or a proton at each O, or a hydride beside each metal atom, relaxed, undid that and relaxed again, and kept any form that was over 0.04 eV lower with no O–O or metal–metal bond. A wider search can still find lower ones. A sputtered or ALD film isn't made so, and its structure may differ.", "known_errors": "At three sites in r²SCAN with a whole hole, a 3×3×3 mesh in place of the four k-points changed the cross-section by 1% on average, and moved the edge and peaks by at most 0.1 eV, though a faint peak can come or go. No larger cell was tried, and no second code has repeated a spectrum.", "lab_check": "Six measured peaks of crystalline β-Ga₂O₃, In₂O₃ and Mg(OH)₂ were compared with our nearest ones. On the scale that we had fixed beforehand, from the highest peaks of ZnO and MgO, r²SCAN's with a whole hole were 1.0 eV off on average, or 30% of the peaks' spacing, which misses our bar of 15%. That matched different peaks of MgO, so after seeing the spectra we set the scale here on ZnO alone. On it the miss is 0.5 eV (15%) with a whole hole in either functional, which is no fresh test. Half a hole does as well on the oxides, but gives no separate first peak in the hydroxide. The heights weren't checked, and we found no measured spectrum of a film like these or of a defect.", "series": "O K edges: added H atoms in amorphous In–Ga–Zn oxide (In:Ga:Zn = 1:4:1)", "cell": {"name": "cell 3, site 129", "atoms_with_no_defect": "In12 Ga48 Zn12 O102", "side_Å": 12.95, "film's_density_g/cm³": 5.53}, "charge": "+1", "hydrogen_is": "a hydroxyl", "atoms_within_4_Å_of_the_defect_or_described_below,_by_their_numbers_in_this_cell,_xyz_in_Å": "H 174: 0.00 0.00 0.00; O 163: 0.38 -0.87 -0.26; O 127: -0.54 1.76 0.25; O 156: 0.00 0.02 2.32; Ga 41: 2.13 -0.31 -0.99; Ga 14: -0.98 -2.15 0.35; O 99: -2.45 -0.91 0.17; Ga 48: -1.51 1.29 1.86; O 146: 2.50 1.25 -0.13; O 166: -1.33 -0.96 -2.51; In 6: 1.24 2.72 0.73; Ga 50: -1.36 2.52 -1.26; Ga 45: -2.81 -0.39 -1.57; Zn 63: 0.08 0.21 -3.24; O 76: -0.10 2.09 -2.64; O 83: 2.96 -1.76 -0.18; O 159: 2.01 -0.06 -2.81; In 2: 2.01 -2.50 1.59; O 113: -2.76 1.44 -1.77; O 116: -1.56 -2.47 2.12; Ga 31: 1.52 0.49 3.28; O 117: 0.39 -3.54 0.78; Ga 59: -1.05 -1.17 3.31; O 149: -2.52 0.03 2.84; O 135: -1.61 -3.35 -1.01; O 75: 2.69 -0.82 2.64; O 136: -2.95 2.33 1.05; O 151: 2.28 1.95 2.51", "about_this_form": ["A wider search in r²SCAN has since found a lower form at this site and charge."], "O": "atom 163", "is": "a hydroxyl's O", "neighbours_(and_how_many_O_each_metal_has)": "Ga at 1.97 Å (4 O), Ga at 1.97 Å (5 O); H at 0.983 Å", "from_the_defect_Å": 0.98, "in_the_perfect_film": "Ga at 1.85 Å (5 O), Ga at 1.87 Å (4 O), In at 2.27 Å (6 O)", "moved_from_there_Å": 0.5, "initial-state_shift_in_r²SCAN_eV": 0.93, "of_which_the_change_from_the_perfect_film_eV": 1.47, "absorption_in_the_perfect_film": {"cross-section_in_Mb_at_every_0.5_eV_from_528_eV": {"r²SCAN, whole hole": "0.00 0.00 0.00 0.00 0.00 0.01 0.03 0.11 0.25 0.49 0.82 0.99 0.95 0.91 0.85 0.82 0.81 0.77 0.67 0.63 0.66 0.68 0.60 0.52 0.47 0.48 0.46 0.42 0.43 0.42 0.41 0.42 0.41 0.41 0.39 0.36 0.37 0.39 0.39 0.38 0.38", "r²SCAN, half a hole": "0.00 0.00 0.00 0.00 0.01 0.02 0.07 0.14 0.24 0.40 0.60 0.77 0.87 0.92 0.96 0.98 0.99 0.93 0.85 0.84 0.85 0.83 0.76 0.66 0.62 0.60 0.55 0.53 0.53 0.53 0.53 0.50 0.49 0.48 0.43 0.41 0.43 0.45 0.44 0.42 0.44", "LAK, whole hole": "0.00 0.00 0.00 0.00 0.00 0.01 0.03 0.11 0.25 0.49 0.81 0.98 0.95 0.92 0.88 0.84 0.79 0.71 0.62 0.58 0.62 0.64 0.57 0.50 0.46 0.47 0.46 0.42 0.42 0.40 0.38 0.40 0.41 0.41 0.40 0.37 0.37 0.38 0.38 0.37 0.37"}, "peaks_in_eV_(and_Mb)": {"r²SCAN, whole hole": "533.5 (0.99), 538.3 (0.68)", "r²SCAN, half a hole": "535.9 (0.99)", "LAK, whole hole": "533.6 (0.98), 538.3 (0.65), 544.0 (0.41)"}, "edge_eV": {"r²SCAN, whole hole": 532.01, "r²SCAN, half a hole": 532.04, "LAK, whole hole": 531.99}, "mean_energy_eV": {"r²SCAN, whole hole": 538.64, "r²SCAN, half a hole": 538.94, "LAK, whole hole": 538.61}}, "absorption_with_the_defect": {"cross-section_in_Mb_at_every_0.5_eV_from_528_eV": {"r²SCAN, whole hole": "0.00 0.00 0.00 0.00 0.00 0.00 0.00 0.00 0.00 0.00 0.02 0.10 0.27 0.53 0.77 0.85 0.89 1.10 1.20 1.22 1.61 1.82 1.36 0.84 0.62 0.54 0.45 0.44 0.45 0.46 0.42 0.36 0.32 0.30 0.32 0.39 0.45 0.48 0.49 0.44 0.40", "r²SCAN, half a hole": "0.00 0.00 0.00 0.00 0.00 0.00 0.00 0.00 0.00 0.02 0.06 0.13 0.23 0.37 0.49 0.55 0.66 0.78 0.90 1.00 1.06 1.22 1.53 1.58 1.39 1.13 0.91 0.79 0.72 0.68 0.59 0.50 0.42 0.40 0.42 0.48 0.53 0.54 0.52 0.49 0.46", "LAK, whole hole": "0.00 0.00 0.00 0.00 0.00 0.00 0.00 0.00 0.00 0.00 0.02 0.08 0.23 0.48 0.74 0.85 0.89 1.11 1.27 1.25 1.57 1.77 1.29 0.81 0.61 0.53 0.44 0.42 0.44 0.45 0.44 0.38 0.33 0.30 0.31 0.37 0.44 0.48 0.49 0.45 0.39"}, "peaks_in_eV_(and_Mb)": {"r²SCAN, whole hole": "538.4 (1.84), 546.8 (0.49)", "r²SCAN, half a hole": "539.3 (1.61), 546.4 (0.54)", "LAK, whole hole": "538.4 (1.79), 546.9 (0.49)"}, "edge_eV": {"r²SCAN, whole hole": 533.96, "r²SCAN, half a hole": 534.08, "LAK, whole hole": 534.05}, "mean_energy_eV": {"r²SCAN, whole hole": 539.59, "r²SCAN, half a hole": 540.32, "LAK, whole hole": 539.61}}, "change_from_the_perfect_film_eV": {"edge": {"r²SCAN, whole hole": 1.96, "r²SCAN, half a hole": 2.03, "LAK, whole hole": 2.05}, "mean energy": {"r²SCAN, whole hole": 0.94, "r²SCAN, half a hole": 1.38, "LAK, whole hole": 1.0}}, "run_times": ["r²SCAN ground state, with core levels and field gradients, in VASP, 2 runs (174 to 175 atoms): 761 to 772 s each on 16 vCPUs (AMD EPYC).", "r²SCAN single point with a core hole, and its absorption at that density, in VASP, 2 runs (174 to 175 atoms): 2,011 to 3,283 s each on 16 vCPUs (AMD EPYC, Intel Xeon).", "r²SCAN single point with half a core hole, and its absorption at that density, in VASP, 2 runs (174 to 175 atoms): 2,395 to 2,501 s each on 16 vCPUs (AMD EPYC, Intel Xeon).", "LAK single point with a core hole, and its absorption at that density, in VASP, 2 runs (174 to 175 atoms): 2,634 to 3,727 s each on 16 vCPUs (AMD EPYC).", "LAK ground state, with core levels and field gradients, in VASP, 2 runs (174 to 175 atoms): 875 to 938 s each on 16 vCPUs (AMD EPYC)."]}